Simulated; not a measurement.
{"formula": "NiPd2Pt", "space_group": "P4mm", "property": "band gap", "method": {"name": "HSE06, without phonons or spin–orbit coupling", "program": "dft", "known_error": "In our tests HSE06 closed several narrow gaps, of up to 0.3 eV, and an optical one of 0.75 eV. A zero can also be false where the real crystal has a lower symmetry."}, "notes": ["The remaining notes are on the crystal's structure and ground state.", "r²SCAN can give a metal moments that are too large, or that the real one lacks, and can choose the wrong order."], "structure": {"cell": {"a": 2.743, "c": 7.466}, "sites": [["Ni", "1a", 0, 0, 0], ["Pd", "1a", 0, 0, 0.4996], ["Pd", "1b", 0.5, 0.5, 0.7702], ["Pt", "1b", 0.5, 0.5, 0.2275]], "relaxed_in": "r²SCAN", "starting_structure": "a guess, made by putting other elements into another crystal's structure, and relaxing or resizing it with learned potentials"}, "values": {"band_gap_eV": 0.0}, "ground_state": {"method": "r²SCAN", "program": "dft", "energy_above_hull_meV_per_atom": 0, "band_gap_eV": 0.0, "band_gap_with_spin_orbit_eV": 0.0, "magnetic_order": "ferromagnetic"}, "notes_on_the_results": {"notes": ["Neither spin has a gap at the Fermi level in HSE06."]}, "run_times": {"this_property": ["HSE06 single point with band energies (4 atoms, 288 k-points, bands at 7 k-points, spin-polarised): 3.4 min on 16 vCPUs (AMD EPYC).", "HSE06 single point (4 atoms, 288 k-points, spin-polarised): 64 s on 16 vCPUs (AMD EPYC).", "Together these used 72 vCPU-minutes."]}}